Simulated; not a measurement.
{"formula": "Au3ScO6", "space_group": "P-1", "property": "point defect", "of": {"defect": "Pr on Sc's site"}, "method": {"name": "r²SCAN supercell at one k-point, searched from several starting structures in PBEsol, corrected for its size, and set against HSE06's band edges, with the 4f electrons of Pr held in the core, as many as Pr³⁺ has", "program": "VASP 6.6.1, with our DFT code for the band edges and the permittivity, and pydefect 0.10.1 for the correction", "known_error": "This sort of defect wasn't checked systematically, but donors' levels deeper than 0.1 eV were 0.4 eV from measured ones on average, and anion vacancies' 0.6 eV; any level at which the 4f shell of Pr gains or loses an electron is missing, and so is any charge that needs one; formation energies were 0.5 eV off for Schottky and Frenkel pairs, nearly all in halides, and a like calculation of neutral oxygen vacancies was 0.8 eV off."}, "notes": ["Charges from +2 to −2 were calculated, in a supercell of 60 atoms whose images lie 9.6 Å apart. There, at one mean-value k-point, away from Γ, VASP relaxed 17 defect structures with PBEsol, and then, with r²SCAN, the best at each charge that the defect held. A relaxation stops, often at its first step in the second functional, once it is predicted to gain under 4 meV more in the first or 8 meV in the second, and that gain is counted. One that runs out of steps may have up to 50 meV left. The size correction (after Kumagai and Oba) uses a static permittivity of 9.4 to 12.9 by axis.", "The band edges are HSE06's, by our DFT code, 2.5 eV apart. Aligned by the mean electrostatic potential, HSE06's valence-band top lies 0.84 eV below r²SCAN's, and its conduction-band bottom 0.47 eV above r²SCAN's, whose gap is 1.23 eV with the supercell's settings. These values leave out spin–orbit coupling, which narrows the ground state's gap by 0.02 eV. Unless it is said below, a deep level stays put while those edges move, so its depth changes by that edge's shift.", "The 4f electrons of Pr are held in the core, so any band edge, level or trapping that they would bring is left out.", "An electron that might trap itself beside it wasn't sought. Only the nearest neighbours are listed, so longer bonds may be left out.", "The remaining notes are on the crystal's structure and ground state.", "In our tests on compounds of Rh, Ir, Pd, Pt or Au with oxygen or a halogen, the gap in r²SCAN was typically 30 to 50% narrower than HSE06's, which may itself be too wide."], "caution": "Some of these results are doubtful; see the notes after them.", "structure": {"cell": {"a": 4.367, "b": 5.727, "c": 5.832, "alpha": 67.9, "beta": 87.1, "gamma": 90.82}, "sites": [["Au", "1a", 0, 0, 0], ["Au", "1e", 0.5, 0.5, 0], ["Au", "1f", 0.5, 0, 0.5], ["Sc", "1g", 0, 0.5, 0.5], ["O", "2i", 0.1793, 0.1435, 0.6517], ["O", "2i", 0.2393, 0.6884, 0.154], ["O", "2i", 0.3172, 0.6549, 0.6745]], "relaxed_in": "r²SCAN", "starting_structure": "a guess, made by putting other elements into another crystal's structure, and relaxing or resizing it with learned potentials"}, "values": {"stable_charges": null, "transition_levels": null, "formation_energy_with_fermi_level_at_valence_band_top_eV": null, "formation_energy_with_fermi_level_in_mid_gap_eV": null}, "ground_state": {"method": "r²SCAN", "program": "our DFT code", "energy_above_hull_meV_per_atom": 0, "magnetic_order": "none"}, "notes_on_the_results": {"notes": ["The defect's levels aren't settled, since the search for a trapped hole found only one that has at most a quarter of its orbital on any one atom, and whose depth this method can't give.", "What follows is what came out all the same, and none of it is settled. The states that are counted give no level in the gap.", "At a charge of 0, it has 7 O at 2.30 to 2.70 Å, where Sc had 6 O at 2.08 to 2.13 Å.", "Formation energy, not settled: 1.18 eV with the Fermi level in mid-gap (1.18 eV at the valence-band top and 1.18 eV at the conduction-band bottom), with chemical potentials, counted from the elements at 0 K, of −9.47 eV for Pr and −9.22 eV for Sc, in equilibrium with elemental Au, solid Sc₂O₃ from the Materials Project and solid PrAu₃Sc₄O₁₂ from Alexandria. By these energies the crystal can't form from O₂ at 1000 K and 1 bar (−1.10 eV for O), so the growth that needs the least of that gas is taken, whether or not it is the best. The competing phases have Pr only as trivalent, so a real phase with another valence could raise the defect's least cost.", "These further numbers aren't settled. At a charge of +1 the search for a trapped hole found one that is bound by 0.07 eV, but only 20% of it lies on its leading atom. The distortion that traps the hole costs 0.24 eV, so that its light would peak at 2.23 eV."]}, "run_times": {"this_property": ["Our DFT code, r²SCAN single point (10 atoms, 72 k-points): 9 s on 4 vCPUs (AMD EPYC).", "Our DFT code, HSE06 single point with band energies (10 atoms, 120 k-points, bands at 4 k-points): 76 s on 16 vCPUs (AMD EPYC).", "Our DFT code, r²SCAN single point with band energies (10 atoms, 140 k-points, bands at 4 k-points): 14 s on 4 vCPUs (AMD EPYC).", "Our DFT code, r²SCAN DFPT Γ-point phonons, permittivity and Born charges with their ground state (10 atoms, 180 k-points, further k-points of its own for the field's response): 63 s on 16 vCPUs (AMD EPYC).", "pydefect, finite-size charge corrections, 21 runs: 2 to 3 s each on 4 vCPUs, summing to 46 s.", "Its runs, timed or not, include those on the perfect crystal, and any on an element, but not those behind its hull of competing phases."]}}